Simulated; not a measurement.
{"formula": "Cm2SiO4(CO3)", "space_group": "P-1", "property": "electric field gradients and quadrupole couplings", "method": {"name": "r²SCAN", "program": "dft", "known_error": "In our tests on 74 crystals, none a known magnet or with a U, 83 quadrupole couplings lay typically 10% from the measured ones, but small ones can be far off, and in four salts with nearly degenerate d orbitals Fe's Mössbauer splittings were mostly 1.6 to 3 times too large."}, "notes": ["The gradients are for atoms at rest. Vzz is the tensor's principal value of largest size. A coupling is the size of eQVzz/h, for the isotope's tabulated quadrupole moment Q (Stone, IAEA, INDC(NDS)-0833, 2021). A site's number counts its element's sites in the structure's order.", "Spin–orbit coupling is left out, which can move the gradients at and beside Cm. In our tests it moved some heavy elements' by next to nothing, and Bi's in Bi₂Se₃ by over half.", "The gradients are those of the magnetic state, whose order, uneven filling of the orbitals or slight distortion can give a site a gradient or an asymmetry that the structure's symmetry forbids. Where it makes a site's atoms differ, the largest is given. An NQR line leaves out the hyperfine field of that order, which would split it.", "The remaining notes are on the crystal's structure and ground state.", "Nearly all the compounds of Cm from which the hull is built are copies of like elements' compounds, so a missing competing phase is likelier than usual.", "The gap in r²SCAN is typically 20 to 30% too narrow, by our tests.", "With spin–orbit coupling a gap in r²SCAN is usually too narrow, so it needn't be nearer the real one than the gap without.", "r²SCAN can choose the wrong magnetic order, or give one to a crystal that really has none."], "caution": "Some of these results are doubtful; see the notes after them.", "structure": {"cell": {"a": 6.616, "b": 6.666, "c": 6.86, "alpha": 94.15, "beta": 117.44, "gamma": 91.56}, "sites": [["Cm", "2i", 0.2195, 0.3591, 0.2944], ["Cm", "2i", 0.247, 0.0945, 0.7939], ["Si", "2i", 0.2487, 0.8499, 0.2703], ["C", "2i", 0.317, 0.5947, 0.7668], ["O", "2i", -0.0071, 0.2728, 0.9073], ["O", "2i", 0.174, 0.7249, 0.7528], ["O", "2i", 0.1661, 0.0213, 0.4012], ["O", "2i", 0.238, 0.4185, 0.6611], ["O", "2i", 0.4007, 0.6867, 0.4298], ["O", "2i", 0.3759, 0.9679, 0.1534], ["O", "2i", 0.4682, 0.3624, 0.1194]], "relaxed_in": "r²SCAN", "starting_structure": "a guess, made by putting other elements into another crystal's structure, with its cell estimated from like compounds, by learned potentials and a fit to DFT's volumes"}, "values": {"sites": {"Cm1": {"Vzz_1e21_V_per_m2": null}, "Cm2": {"Vzz_1e21_V_per_m2": null}, "Si": {"Vzz_1e21_V_per_m2": 1.51, "asymmetry": 0.74}, "C": {"Vzz_1e21_V_per_m2": 3.05, "asymmetry": 0.11}, "O1": {"Vzz_1e21_V_per_m2": 3.41, "asymmetry": 0.52, "Vzz_axis": "towards a neighbouring Si", "isotope": "17O", "quadrupole_coupling_size_MHz": 2.11, "highest_NQR_line_MHz": 0.604}, "O2": {"Vzz_1e21_V_per_m2": 11.7, "asymmetry": 0.95, "Vzz_axis": "towards a neighbouring C", "isotope": "17O", "quadrupole_coupling_size_MHz": 7.23, "highest_NQR_line_MHz": 1.93}, "O3": {"Vzz_1e21_V_per_m2": 3.69, "asymmetry": 0.2, "Vzz_axis": "towards a neighbouring Si", "isotope": "17O", "quadrupole_coupling_size_MHz": 2.29, "highest_NQR_line_MHz": 0.68}, "O4": {"Vzz_1e21_V_per_m2": 12.8, "asymmetry": 0.97, "isotope": "17O", "quadrupole_coupling_size_MHz": 7.95, "highest_NQR_line_MHz": 2.11}, "O5": {"Vzz_1e21_V_per_m2": 4.63, "asymmetry": 0.66, "Vzz_axis": "towards a neighbouring Si", "isotope": "17O", "quadrupole_coupling_size_MHz": 2.87, "highest_NQR_line_MHz": 0.803}, "O6": {"Vzz_1e21_V_per_m2": 5.03, "asymmetry": 0.67, "Vzz_axis": "towards a neighbouring Si", "isotope": "17O", "quadrupole_coupling_size_MHz": 3.12, "highest_NQR_line_MHz": 0.871}, "O7": {"Vzz_1e21_V_per_m2": 12.4, "asymmetry": 0.85, "Vzz_axis": "towards a neighbouring C", "isotope": "17O", "quadrupole_coupling_size_MHz": 7.71, "highest_NQR_line_MHz": 2.09}}}, "ground_state": {"method": "r²SCAN", "program": "dft", "energy_above_hull_meV_per_atom": 0, "magnetic_order": "antiferromagnetic"}, "notes_on_the_results": {"notes": ["In 10²¹ V/m², Vzz comes out as +45.1 (asymmetry 0.69) at Cm1 and +10.1 (asymmetry 0.84) at Cm2. That isn't given as a value, since the f shell may be partly filled, and this calculation can't be relied on for which of its orbitals are filled.", "By Löwdin's projections, O2's p orbital along the axis of Vzz holds 1.42 electrons, and the two across it 1.71 each on average; O4's p orbital along the axis of Vzz holds 1.41 electrons, and the two across it 1.72 each on average; O7's p orbital along the axis of Vzz holds 1.41 electrons, and the two across it 1.71 each on average. These counts move charge from anions to cations, so they compare only between sites with like neighbours, and to about 0.03 electron. In our tests such counts followed large changes of a gradient, but not always those of about 10%.", "Where the asymmetry is near 1, Vzz's sign and axis say little."]}, "run_times": {"this_property": ["r²SCAN single point with electric field gradients (22 atoms, 180 k-points, spin-polarised): 2.0 min on 16 vCPUs (Intel Xeon).", "r²SCAN single point (22 atoms, 180 k-points, spin-polarised): 3.1 min on 16 vCPUs (Intel Xeon).", "Together these used 81 vCPU-minutes."]}}